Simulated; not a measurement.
{"formula": "Ba2FeSbO6", "space_group": "Fm-3m", "property": "lattice thermal conductivity", "of": {"temperature_K": 600}, "method": {"name": "the phonons' Boltzmann equation with three-phonon, four-phonon and isotope scattering but none by spins, and wave-like tunnelling between branches, on forces from r²SCAN+U", "program": "The DFT code, phono3py 4.13 and FourPhonon 1.3, with our own scripts for the force constants", "known_error": "In our test of r²SCAN near 300 K on 7 crystals with such strongly damped phonons, it was typically a factor of 1.4 from the measured value, and mostly too low. None of those was a metal or a magnet, or held hydrogen."}, "notes": ["The crystal is taken as perfectly ordered, and any mixing of its elements on one kind of site, as in a solid solution, would usually lower the conductivity, and greatly if their masses differ widely.", "The conductivity is a mean over directions, for the perfect lattice as it is at 0 K, whether or not that survives to this temperature.", "The force constants were fitted to the forces in 26 randomly displaced supercells, with Born charges found by perturbation theory with PBEsol+U, on the crystal as relaxed in that, with a U of 3.5 eV on Fe.", "The strongest bonds set the cubic forces' share, which says little of a loosely held atom.", "The carriers' medians are weighted by the heat that each mode carries, and that of the free path needn't be the product of the other two. These medians follow whichever modes still carry the heat, so more scattering can raise them.", "Branches are counted from the lowest at each wavevector.", "The phonons' mesh has 729 wavevectors, and a listed mode's share of the heat is that of all its equivalent wavevectors together. The modes nearest Γ also stand for the longer waves that the mesh misses, so their shares, and those of the lowest frequencies, depend on the mesh.", "Tunnelling between branches is in the conductivity, and is left out of the shares of the heat and of the medians.", "The heat capacity and the diffusivity too are the vibrations' alone.", "Wavevectors q are in the reciprocal axes of the conventional cell.", "The values leave out spin–orbit coupling.", "The remaining notes are on the crystal's structure and ground state.", "In our tests on oxides, the gap in r²SCAN with a U missed measured ones by 0.5 eV on average, and was about as often too wide as too narrow.", "r²SCAN+U can choose the wrong magnetic order, or give one to a crystal that really has none."], "caution": "Some of these results are doubtful; see the notes after them.", "values": {"conductivity_W_per_m_K": 3.6, "isotopically_pure_conductivity_W_per_m_K": 3.6, "conductivity_in_100_nm_grains_W_per_m_K": 2.8, "frequency_below_which_heat_is_carried_in_100_nm_grains_cm-1": {"50%": 90, "90%": 298}, "percent_of_heat_by_the_lowest_three_branches_in_100_nm_grains": 62, "lattice_thermal_diffusivity_mm2_per_s": 1.2, "isochoric_heat_capacity_MJ_per_m3_K": 2.94, "heat_carriers": {"median_free_path_nm": 16, "median_speed_km_per_s": 3.3, "median_lifetime_ps": 4.5, "percent_of_heat_capacity_that_carries_half_the_heat": 0.76}, "frequency_below_which_heat_is_carried_cm-1": {"50%": 78, "90%": 259}, "percent_of_heat_by_frequency_cm-1": {"0 to 50": 15, "50 to 100": 53, "100 to 150": 7, "150 to 200": 12, "200 to 250": 3, "250 to 300": 3, "300 to 350": 2, "350 to 400": 2, "over 400": 4}, "percent_of_heat_by_branch": {"1": 17, "2": 24, "3": 29, "4": 1, "5": 1, "6": 2, "7 to 30": 26}, "modes_that_carry_the_most_heat": [{"branch": 3, "at": "q = (1/9, 1/9, 1/9)", "equivalent_wavevectors": 8, "frequency_cm-1": 52, "speed_km_per_s": 6.3, "lifetime_ps": 17, "percent_of_heat": 13.9}, {"branch": 2, "at": "q = (2/9, 0, 0)", "equivalent_wavevectors": 6, "frequency_cm-1": 36, "speed_km_per_s": 3.8, "lifetime_ps": 25, "percent_of_heat": 4.9}, {"branch": 1, "at": "q = (2/9, 0, 0)", "equivalent_wavevectors": 6, "frequency_cm-1": 36, "speed_km_per_s": 3.8, "lifetime_ps": 25, "percent_of_heat": 4.9}, {"branch": 3, "at": "q = (1/3, 1/9, 1/9)", "equivalent_wavevectors": 24, "frequency_cm-1": 90, "speed_km_per_s": 5.0, "lifetime_ps": 4.5, "percent_of_heat": 4.8}, {"branch": 3, "at": "q = (2/9, 2/9, 0)", "equivalent_wavevectors": 12, "frequency_cm-1": 80, "speed_km_per_s": 5.4, "lifetime_ps": 6.3, "percent_of_heat": 4.3}, {"branch": 2, "at": "q = (2/9, 2/9, 0)", "equivalent_wavevectors": 12, "frequency_cm-1": 50, "speed_km_per_s": 3.6, "lifetime_ps": 14, "percent_of_heat": 4.3}, {"branch": 2, "at": "q = (1/3, 1/9, 1/9)", "equivalent_wavevectors": 24, "frequency_cm-1": 56, "speed_km_per_s": 3.3, "lifetime_ps": 7.3, "percent_of_heat": 3.4}, {"branch": 3, "at": "q = (2/9, 0, 0)", "equivalent_wavevectors": 6, "frequency_cm-1": 54, "speed_km_per_s": 5.6, "lifetime_ps": 5.3, "percent_of_heat": 2.3}], "heat_capacity_weighted_anharmonic_linewidth_percent_of_frequency": 4.6, "cubic_forces_at_classical_thermal_displacements_percent_of_harmonic": 25, "four_phonon_percent_of_heat_carrying_phonons_scattering": 12, "tunnelling_percent_of_conductivity": 14}, "structure": {"cell": {"a": 8.111}, "sites": [["Ba", "8c", 0.25, 0.25, 0.25], ["Fe", "4a", 0, 0, 0], ["Sb", "4b", 0.5, 0.5, 0.5], ["O", "24e", 0.253, 0, 0]], "relaxed_in": "r²SCAN+U (U = 2.5 eV on Fe)", "starting_structure": "a calculated one from the Alexandria database"}, "ground_state": {"method": "r²SCAN+U", "program": "dft", "energy_above_hull_meV_per_atom": 0, "magnetic_order": "antiferromagnetic"}, "notes_on_the_results": {"notes": ["The forces are those of the antiferromagnetic state that was calculated, at 0 K. Its spins then have less symmetry than the crystal, so the fit averages the force constants over their domains, and misses the harmonic forces by 1.0%. Heat that the spins carry is left out, and so is their scattering of phonons. That scattering would lower the lattice's part, above all where the spins are disordered. In our test at 300 K, MnF₂, MnO and MnTe, and NiO and Fe₂O₃ with a U, came out at 0.7 to 1.4 times their measured conductivities, but Cr₂O₃ at 3.4 times.", "The conductivity would be 12% higher without four-phonon scattering, and 1% higher in the relaxation-time approximation.", "Our own correction for the longest sound waves, which phono3py's mesh samples poorly, gives 13% of the conductivity.", "The grains' walls are taken to scatter every phonon. The conductivity in grains includes 0.49 W/(m K) of tunnelling, which was calculated again with the walls' scattering added to the modes' widths.", "Tunnelling isn't calculated again for the mean values without four-phonon scattering and with one isotope of each element, but is held at 0.49 W/(m K).", "By the fitted force constants, the lowest optical mode at Γ is 129 cm⁻¹, with 100% of its kinetic energy on Ba; and the lowest mode of the waves that double the cell, at L, is 94 cm⁻¹, moving the atoms mostly across the wavevector, with 74% of its kinetic energy on Ba and 17% on Sb. A mode can be low because its atoms are heavy, so these shares needn't show which atom is held most loosely.", "At 600 K its phonons are strongly damped. Heat then also shifts their frequencies, which is left out, and can change the value by a third or more.", "A separate calculation of its harmonic spectrum, by frozen waves, found no imaginary mode at its own wavevectors."]}, "run_times": {"this_property": ["Drawing of randomly displaced supercells: 2 s on 4 vCPUs (Intel Xeon).", "r²SCAN+U single point, 30 runs (spin-polarised): from 14 s (60 atoms, 6 k-points) to 53 s (100 atoms, 2×2×2 k-mesh) on 16 vCPUs (AMD EPYC), summing to 15 min.", "PBEsol+U single point, 2 runs (20 atoms, spin-polarised): 12 s (36 k-points) and 26 s (150 k-points) on 4 vCPUs (AMD EPYC).", "PBEsol+U relaxation (20 atoms, 36 k-points, spin-polarised, 5 steps): 24 s on 4 vCPUs (AMD EPYC).", "PBEsol+U single point with band energies, 2 runs (20 atoms, 150 k-points, spin-polarised): 15 s (bands at 38 k-points) and 16 s (bands at 65 k-points) on 16 vCPUs (AMD EPYC).", "PBEsol+U DFPT permittivity and Born charges with their ground state (20 atoms, 64 k-points, further k-points of its own for the field's response, spin-polarised): 29 s on 16 vCPUs (AMD EPYC).", "phono3py and FourPhonon, phonon Boltzmann transport with three-phonon scattering and randomly sampled four-phonon processes, after a fit of force constants to given forces (10 atoms, 729 three-phonon q-points): 45 s on 16 vCPUs (Intel Xeon).", "Together these used 4.6 vCPU-hours."]}}